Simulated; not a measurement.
{"formula": "Mn2(AsO4)(OH)", "space_group": "Pnnm", "property": "refractive index and optical absorption", "method": {"name": "r²SCAN+U by independent particles, moved to HSE06's gap, without excitons, local fields, phonons or spin–orbit coupling", "program": "dft", "known_error": "We have no test on magnets, and in our tests on 54 other crystals with direct gaps over 1.2 eV, it missed the refractive index measured below the gap by 3% on average."}, "notes": ["In a magnet one shift for all transitions is crude, and those within an ion's own shell, which colour many such crystals, are missing.", "The onsets share the error of HSE06's gap. In our tests on eight chalcogenides of divalent manganese, HSE06 missed the measured gap by 0.3 eV on average, and was about 1 eV too narrow in the one oxide.", "The remaining notes are on the crystal's structure and ground state.", "In our tests on oxides of divalent Mn or Ni, the gap in r²SCAN with a U was mostly too narrow, by up to 1.8 eV.", "r²SCAN+U can choose the wrong magnetic order, or give one to a crystal that really has none."], "caution": "Some of these results are doubtful; see the notes after them.", "structure": {"cell": {"a": 8.536, "b": 8.728, "c": 6.33}, "sites": [["Mn", "4e", 0, 0, 0.2481], ["Mn", "4g", 0.1422, 0.3672, 0], ["H", "4g", 0.2168, 0.0827, 0], ["As", "4g", 0.2452, 0.7451, 0], ["O", "4g", 0.1043, 0.609, 0], ["O", "4g", 0.1136, 0.128, 0], ["O", "4g", 0.4172, 0.6471, 0], ["O", "8h", 0.2249, 0.8592, 0.2154]], "relaxed_in": "r²SCAN+U (U = 1.7 eV on Mn)", "starting_structure": "a measured one from the Crystallography Open Database"}, "values": {"refractive_index_at_long_wavelengths": 1.72, "electronic_permittivity": 2.97, "refractive_index_at_589_nm": 1.75, "refractive_index_at_589_nm_by_polarisation": {"along a": 1.74, "along b": 1.76, "along c": 1.75}, "birefringence_at_long_wavelengths": 0.018, "birefringence_at_589_nm": 0.02, "abbe_number": 33, "onset_of_direct_absorption_at_1_per_μm_eV": 3.85, "onset_above_band_gap_eV": 0.69, "onset_of_direct_absorption_at_10_per_μm_eV": 5.02, "direct_absorption_at_589_nm_per_μm": 0, "efficiency_of_an_ideal_solar_cell_0.5_μm_thick_by_direct_absorption_percent": 0.7}, "measured": ["Measured: refractive index 1.715 (eveite, at 589 nm, orthorhombic crystal).", "Measured: size of the birefringence 0.032 (eveite, at 589 nm)."], "ground_state": {"method": "r²SCAN+U", "program": "dft", "energy_above_hull_meV_per_atom": 0, "magnetic_order": "antiferromagnetic"}, "notes_on_the_results": {"notes": ["Every transition is moved up by 1.03 eV, which makes the least direct gap 3.17 eV, as in HSE06. That is also its band gap, to within 0.02 eV.", "The transition across r²SCAN+U's least direct gap is forbidden or nearly so: its Kane energy 2|p|²/m is under 0.01 eV. The first transition at that point whose mean Kane energy is 1 eV or more lies 2.49 eV higher.", "Direct absorption that is under 1 per μm, but can still matter in a thick piece, begins at the least direct gap of 3.17 eV.", "Some polarisation reaches 1 per μm at 3.77 eV, and at 3.95 eV all of them do, a spread of 0.18 eV. By axis, it is first reached at 3.84 eV along a, 3.78 eV along b and 3.93 eV along c.", "Up to 10 eV, the mean ε₂, smoothed by 0.1 eV, has a peak of 1.1 at 6.3 eV.", "Sunlight (AM1.5G) offers 1.2 mA/cm² above the band gap of 3.16 eV, of which a film 500 nm thick on a mirror, with no reflection at its front, absorbs 0.3. With only the radiative loss of a perfect absorber with that gap, a film's efficiency would be 0.7%.", "The order of its spins splits polarisations that the given structure makes alike, so the spread of the onsets is unsure, and the birefringence may owe something to that order.", "The remaining notes are on the crystal's structure and ground state.", "In rougher runs, whose k-points may differ, another magnetic order lies only 3.0 meV per Mn above the one that is given, and has a gap in r²SCAN+U that is about 0.3 eV narrower."]}, "run_times": {"this_property": ["HSE06 single point with band energies (72 atoms, 6 k-points, bands at 1 k-point, spin-polarised): 64 s on 32 vCPUs (AMD EPYC).", "r²SCAN+U single point with independent-particle optics (72 atoms, 48 k-points, 12-point k-mesh for the optics, 589 bands, k·p interpolation between the k-points, spin-polarised): 5.4 min on 16 vCPUs (AMD EPYC).", "r²SCAN+U single point with independent-particle optics (72 atoms, 48 k-points, 1 k-point for the optics, 179 empty bands, spin-polarised): 3.7 min on 16 vCPUs (AMD EPYC).", "Together these used 3.0 vCPU-hours."]}}